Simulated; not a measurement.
{"formula": "ZrMn6Ge5Sb", "space_group": "P-6m2", "property": "magnetic moments under pressure", "method": {"name": "r²SCAN, from cells of slightly less and more volume with the shape and atoms relaxed, at 0 K", "program": "dft", "known_error": "In our tests of r²SCAN on three strongly magnetic metals, the net moment's fall with pressure was within 12% of the measured one in two of them, but three times too small in YFe₂, and in 29 crystals whose d ln m/d ln V was 1 or more, another meta-GGA found no magnetic order in half, and typically differed by a factor of two in the rest."}, "notes": ["r²SCAN can give V, Cr or Mn moments that are too large, or that the real metal lacks, and may then make it far too soft. In one test, on ten metals in which a third or more of the atoms were of those elements and had at least 1 μB, three bulk moduli were 24 to 43% below the measured ones, and the rest within 18%.", "The values leave out spin–orbit coupling.", "The remaining notes are on the crystal's structure and ground state.", "r²SCAN can give a metal moments that are too large, or that the real one lacks, and can choose the wrong order."], "caution": "The crystal's structure or ground state is in some doubt; see the notes after the results.", "values": {"log_moment_slope_with_log_volume": 1.2, "hydrostatic_bulk_modulus_GPa": 126}, "structure": {"cell": {"a": 5.161, "c": 8.334}, "sites": [["Zr", "1a", 0, 0, 0], ["Mn", "6n", 0.4981, 0.5019, 0.2435], ["Ge", "1c", "1/3", "2/3", 0], ["Ge", "1d", "1/3", "2/3", 0.5], ["Ge", "1e", "2/3", "1/3", 0], ["Ge", "2g", 0, 0, 0.3332], ["Sb", "1f", "2/3", "1/3", 0.5]], "relaxed_in": "r²SCAN", "starting_structure": "a calculated one, made by putting other elements into a structure from the Materials Project or the Crystallography Open Database and relaxing it with the learned potential PET-OMat"}, "ground_state": {"method": "r²SCAN", "program": "dft", "energy_above_hull_meV_per_atom": 66, "magnetic_order": "antiferromagnetic", "kind_of_order_is_decided_in_this_method": false}, "notes_on_the_results": {"notes": ["With 2% less and more volume (steps of 0.02 in ln V), and the shape and atoms relaxed, in the same magnetic order, the pressure changes by +2.67 and −2.37 GPa, which is a bulk modulus of 126 GPa. Each 1% of volume changes a by 0.34% and c by 0.31%.", "The integral of the spin density's size, which is 1.36 μB per atom, changes by −2.34% when squeezed and by +2.45% when stretched, so d ln m/d ln V is 1.20.", "The remaining notes are on the crystal's structure and ground state.", "The magnetic order is undecided, since the lowest states are too close to rank with confidence."]}, "run_times": {"this_property": ["r²SCAN relaxation in a fixed cell, 5 runs (26 atoms, 300 k-points, spin-polarised): from 42 s to 2.0 min (both of those: 2 steps) on 16 vCPUs, summing to 6.2 min."]}}